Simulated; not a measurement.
{"formula": "Li3NbO4", "space_group": "P2/c", "property": "effective masses", "method": {"name": "r²SCAN without spin–orbit coupling or phonons, as the bare bands' conductivity masses, averaged over each edge's carriers at 300 K", "program": "The DFT code and BoltzTraP2 26.3.1", "known_error": "In our tests against HSE06 with spin–orbit coupling, r²SCAN's mean masses were 8% off for the electrons of 12 semiconductors and 13% off for the holes of nine, which were mostly too light."}, "notes": ["A carrier's mass is the harmonic mean over directions.", "The distance to the next band is the least at one k-point, among the states within 0.1 eV of the edge.", "Coordinates of k are in the reciprocal axes of the conventional cell.", "The remaining notes are on the crystal's structure and ground state.", "In a wide-gap oxide of Ti, V, Nb, Ta, Mo or W, the gap in r²SCAN is typically 0 to 15% below the measured edge of absorption, by our tests."], "structure": {"cell": {"a": 5.11, "b": 6.009, "c": 5.109, "beta": 108.78}, "sites": [["Li", "2e", 0, 0.0884, 0.25], ["Li", "2e", 0, 0.6283, 0.25], ["Li", "2f", 0.5, 0.8713, 0.25], ["Nb", "2f", 0.5, 0.3416, 0.25], ["O", "4g", 0.257, 0.136, 0.0172], ["O", "4g", 0.2749, 0.3901, 0.4976]], "relaxed_in": "r²SCAN", "starting_structure": "a calculated one from the Open Quantum Materials Database"}, "values": {"electron_mass_mₑ": 2.0, "electron_masses_by_direction_mₑ": {"at 16° from the normal to the ab plane": 1.4, "along b": 2.1, "at 16° from a": 3.2}, "electron_density_of_states_mass_mₑ": 2.2, "effective_density_of_conduction_states_at_300_K_per_cm3": 7.9e+19, "conduction_bottom_at": "Γ", "distance_to_the_next_conduction_band_eV": 0.04, "hole_mass_mₑ": 2.8, "hole_masses_by_direction_mₑ": {"at 3° from the normal to the bc plane": 1.4, "at 3° from c": 3.5, "along b": 14}, "hole_density_of_states_mass_mₑ": 7.6, "effective_density_of_valence_states_at_300_K_per_cm3": 5.2e+20, "valence_top_at": "near k = (0.09, 0.02, −0.26)", "distance_to_the_next_valence_band_eV": 0.05}, "ground_state": {"method": "r²SCAN", "program": "dft", "energy_above_hull_meV_per_atom": 6, "magnetic_order": "none"}, "notes_on_the_results": {"notes": ["The remaining notes are on the crystal's structure and ground state.", "The crystal lies 6 meV per atom above another structure of this formula, a measured one (COD 2009724) in space group I-43m."]}, "run_times": {"this_property": ["r²SCAN single point with band energies, 5 runs (16 atoms, 60 k-points): from 4 s (bands at 120 k-points) to 11 s (bands at 275 k-points) on 16 vCPUs (AMD EPYC), summing to 40 s.", "r²SCAN single point with band energies (16 atoms, 60 k-points, bands at 1 k-point): 6 s on 4 vCPUs (AMD EPYC).", "BoltzTraP2, band interpolation and Boltzmann transport (16 atoms, 9 bands, 627 irreducible k-points): 13 s on 4 vCPUs (AMD EPYC).", "Together these used 12 vCPU-minutes."]}}